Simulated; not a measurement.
{"formula": "SrZnSnF6", "space_group": "P312", "property": "Bader charges", "method": {"name": "r²SCAN, with Bader's analysis of the density", "program": "our DFT code", "known_error": "In our tests on over 100 crystals, our DFT code's and VASP's mean charges of an element differed by 0.01 e in the median, and by about 0.3 e at most, in perchlorates, where our DFT code's match a calculation with all the electrons."}, "notes": ["A Bader charge is not an oxidation state: in a salt it's usually smaller, and in an alloy it also counts how the atoms share the space.", "Our own script averages the atoms' charges, and gives any maximum of the density on a bond between two like atoms of a non-metal or metalloid to those atoms.", "The values leave out spin–orbit coupling.", "The remaining notes are on the crystal's structure and ground state.", "The gap of a halide in r²SCAN is typically 25 to 35% too narrow, by our tests."], "structure": {"cell": {"a": 5.808, "c": 4.974}, "sites": [["Sr", "1a", 0, 0, 0], ["Zn", "1c", "1/3", "2/3", 0], ["Sn", "1f", "2/3", "1/3", 0.5], ["F", "6l", 0.0329, 0.3791, 0.2282]], "relaxed_in": "r²SCAN", "starting_structure": "a calculated one from the Alexandria database"}, "values": {"mean_charges_e": {"Sr": 1.71, "Zn": 1.5, "Sn": 1.68, "F": -0.82}, "mean_basin_volumes_Å3": {"Sr": 17.2, "Zn": 8.8, "Sn": 20.9, "F": 16.2}}, "ground_state": {"method": "r²SCAN", "program": "our DFT code", "energy_above_hull_meV_per_atom": 151, "magnetic_order": "none"}, "repeats": [{"of": "Bader's analysis", "report": ["The program critic2 divided VASP's r²SCAN density of our DFT code's structure among the atoms by Bader's method.", "Bader charges, in e, as each element's mean: Sr +1.71, Zn +1.49, Sn +1.69 and F −0.82."]}], "run_times": {"this_property": ["Our DFT code, r²SCAN single point with Bader charges (9 atoms, 324 k-points): 15 s on 4 vCPUs (AMD EPYC)."]}}